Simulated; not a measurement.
{"formula": "EuYRh2B2N2", "space_group": "P4mm", "property": "Bader charges", "method": {"name": "r²SCAN, with Bader's analysis of the density", "program": "our DFT code", "known_error": "In our tests on over 100 crystals, our DFT code's and VASP's mean charges of an element differed by 0.01 e in the median, and by about 0.3 e at most, in perchlorates, where our DFT code's match a calculation with all the electrons."}, "notes": ["Sites are numbered by element in the order of the structure's list, and are given only where an element's atoms differ by 0.05 e or more.", "A Bader charge is not an oxidation state: in a salt it's usually smaller, and in an alloy it also counts how the atoms share the space.", "Our own script averages the atoms' charges, and gives any maximum of the density on a bond between two like atoms of a non-metal or metalloid to those atoms.", "Electrons between the atoms, as in an electride, count as an atom's unless the density has a maximum there.", "The remaining notes are on the crystal's structure and ground state.", "r²SCAN puts Eu's filled 4f levels too high, which narrows the gap of a compound of divalent Eu or closes it, and its volume can be 5% too small. It also binds trivalent Eu too weakly, by about 0.6 eV for each Eu atom beyond its usual error, in our test against measurement.", "r²SCAN can choose the wrong magnetic order in a metal."], "caution": "The crystal's structure or ground state is in some doubt; see the notes after the results.", "values": {"mean_charges_e": {"Eu": 1.57, "Y": 1.97, "Rh": -0.53, "B": 0.82, "N": -2.06}, "charges_of_unlike_sites_e": {"N1": -2.09, "N2": -2.03}, "mean_basin_volumes_Å3": {"Eu": 16.3, "Y": 14.0, "Rh": 16.1, "B": 5.4, "N": 15.6}}, "structure": {"cell": {"a": 3.747, "c": 7.438}, "sites": [["Eu", "1a", 0, 0, 0], ["Y", "1b", 0.5, 0.5, 0.3311], ["Rh", "2c", 0.5, 0, 0.6651], ["B", "1a", 0, 0, 0.5159], ["B", "1b", 0.5, 0.5, 0.8236], ["N", "1a", 0, 0, 0.3205], ["N", "1b", 0.5, 0.5, 0.0184]], "relaxed_in": "r²SCAN", "starting_structure": "a calculated one from the Open Quantum Materials Database"}, "ground_state": {"method": "r²SCAN", "program": "our DFT code", "energy_above_hull_meV_per_atom": 5, "magnetic_order": "ferromagnetic", "kind_of_order_is_decided_in_this_method": false}, "notes_on_the_results": {"notes": ["The remaining notes are on the crystal's structure and ground state.", "The magnetic order is undecided, since the lowest states are too close to rank with confidence."]}, "run_times": {"this_property": ["Our DFT code, r²SCAN single point with Bader charges (8 atoms, 1,152 k-points, spin-polarised): 3.5 min on 4 vCPUs (Intel Xeon)."]}}